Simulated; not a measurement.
{"series": "Core levels of the products of the adsorption of GeH4 on Ru(0001)", "what_changes": "how the surface is ended", "about": "These values are gathered from the members' own records, and the series may have further members that aren't given here. A pair of members is compared in the methods that have both. The methods disagree on it if two put it in opposite orders, each by more than any stated margin, and it's otherwise too close to tell if one is within that margin. Signs are counted likewise. A percentage is null where the mean size is within the margin. Agreement between methods doesn't show that they're right.", "quantities": [{"quantity": "Ge 3d5/2 binding energy from the Fermi level, in eV", "methods_and_checks": ["Plane-wave PAW DFT in VASP 6.6.1, as the difference of total energies with and without a core hole, corrected on a surface for the hole's periodic images. Each functional takes the same structure, which r²SCAN+rVV10 in our DFT code relaxed, mostly from a learned potential's proposal. Each element's binding energies are tied to one measured line, so the functionals' agreement on their size shows little, and it's their changes between members that test them. The runs have a frozen core, and on our test molecules r²SCAN's 2p shifts of Al, Si, P and S were on average 6 to 7% larger than all-electron PySCF's, by up to 0.6 eV, and some metals' were off by as large a share or more. A small shift whose initial- and final-state parts nearly cancel can be off by a larger one. A member with unlike atoms of an element gives the sort that its note names. Unless the quantity names an element, that atom can be of another element from one member to the next, as the one that binds comes first. Outside metals each face has its own zero, its vacuum level, so a change of binding energy between faces includes that of their potentials, and spectra wouldn't show it as it stands. Members can differ in their site and coverage, and their own records have the known errors."], "members": [{"member": "bare Ru(0001)", "note": "3d5/2 of Ge in GeH, bonded to H, and to 3 Ru of the surface; its sort is unchecked against measurements", "r²SCAN": 28.63, "RPBE": 28.79, "PBEsol": 28.8}, {"member": "Ru(0001), with a quarter layer of O in hcp hollows (2×2)", "note": "3d5/2 of Ge in GeH3, bonded to 3 H, and to 3 Ru of the surface; its sort is unchecked against measurements", "r²SCAN": 29.2, "RPBE": 29.32, "PBEsol": 29.26}], "agreement": {"margin": 0.1, "all methods": {"on_each_member's_sign": {"agree": 2, "disagree": 0}, "on_each_pair's_order": {"agree": 1, "disagree": 0}}, "RPBE against r²SCAN": {"on_each_member's_sign": {"agree": 2, "disagree": 0}, "on_each_pair's_order": {"agree": 1, "disagree": 0}, "mean_difference": 0.14, "mean_absolute_difference_as_percent_of_the_mean_size": 0.5, "mean_absolute_difference_in_changes_between_members_as_percent_of_their_mean_size": 7.0}, "PBEsol against r²SCAN": {"on_each_member's_sign": {"agree": 2, "disagree": 0}, "on_each_pair's_order": {"agree": 1, "disagree": 0}, "mean_difference": 0.115, "mean_absolute_difference_as_percent_of_the_mean_size": 0.4, "mean_absolute_difference_in_changes_between_members_as_percent_of_their_mean_size": 19.3}}}, {"quantity": "shift from free GeH4's Ge bonded to 4 H, in eV", "methods_and_checks": ["Plane-wave PAW DFT in VASP 6.6.1, as the difference of total energies with and without a core hole, corrected on a surface for the hole's periodic images. Each functional takes the same structure, which r²SCAN+rVV10 in our DFT code relaxed, mostly from a learned potential's proposal. Each element's binding energies are tied to one measured line, so the functionals' agreement on their size shows little, and it's their changes between members that test them. The runs have a frozen core, and on our test molecules r²SCAN's 2p shifts of Al, Si, P and S were on average 6 to 7% larger than all-electron PySCF's, by up to 0.6 eV, and some metals' were off by as large a share or more. A small shift whose initial- and final-state parts nearly cancel can be off by a larger one. A member with unlike atoms of an element gives the sort that its note names. Unless the quantity names an element, that atom can be of another element from one member to the next, as the one that binds comes first. Outside metals each face has its own zero, its vacuum level, so a change of binding energy between faces includes that of their potentials, and spectra wouldn't show it as it stands. Members can differ in their site and coverage, and their own records have the known errors."], "members": [{"member": "bare Ru(0001)", "note": "3d5/2 of Ge in GeH, bonded to H, and to 3 Ru of the surface; counted from free GeH4's Ge bonded to 4 H; its sort is unchecked against measurements", "r²SCAN": -3.17, "RPBE": -3.19, "PBEsol": -2.88}, {"member": "Ru(0001), with a quarter layer of O in hcp hollows (2×2)", "note": "3d5/2 of Ge in GeH3, bonded to 3 H, and to 3 Ru of the surface; counted from free GeH4's Ge bonded to 4 H; its sort is unchecked against measurements", "r²SCAN": -2.44, "RPBE": -2.51, "PBEsol": -2.29}], "agreement": {"margin": 0.1, "all methods": {"on_each_member's_sign": {"agree": 2, "disagree": 0}, "on_each_pair's_order": {"agree": 1, "disagree": 0}}, "RPBE against r²SCAN": {"on_each_member's_sign": {"agree": 2, "disagree": 0}, "on_each_pair's_order": {"agree": 1, "disagree": 0}, "mean_difference": -0.045, "mean_absolute_difference_as_percent_of_the_mean_size": 1.6, "mean_absolute_difference_in_changes_between_members_as_percent_of_their_mean_size": 6.8}, "PBEsol against r²SCAN": {"on_each_member's_sign": {"agree": 2, "disagree": 0}, "on_each_pair's_order": {"agree": 1, "disagree": 0}, "mean_difference": 0.22, "mean_absolute_difference_as_percent_of_the_mean_size": 7.8, "mean_absolute_difference_in_changes_between_members_as_percent_of_their_mean_size": 19.2}}}, {"quantity": "shift from the substrate's own line, of a surface atom that the species has changed, in eV", "methods_and_checks": ["Plane-wave PAW DFT in VASP 6.6.1, as the difference of total energies with and without a core hole, corrected on a surface for the hole's periodic images. Each functional takes the same structure, which r²SCAN+rVV10 in our DFT code relaxed, mostly from a learned potential's proposal. Each element's binding energies are tied to one measured line, so the functionals' agreement on their size shows little, and it's their changes between members that test them. The runs have a frozen core, and on our test molecules r²SCAN's 2p shifts of Al, Si, P and S were on average 6 to 7% larger than all-electron PySCF's, by up to 0.6 eV, and some metals' were off by as large a share or more. A small shift whose initial- and final-state parts nearly cancel can be off by a larger one. A member with unlike atoms of an element gives the sort that its note names. Unless the quantity names an element, that atom can be of another element from one member to the next, as the one that binds comes first. Outside metals each face has its own zero, its vacuum level, so a change of binding energy between faces includes that of their potentials, and spectra wouldn't show it as it stands. Members can differ in their site and coverage, and their own records have the known errors."], "members": [{"member": "bare Ru(0001)", "note": "3d5/2 of surface Ru bonded to H and 9 Ru, and to Ge of the species; its sort is unchecked against measurements", "r²SCAN": -0.33, "RPBE": -0.33, "PBEsol": -0.33}, {"member": "Ru(0001), with a quarter layer of O in hcp hollows (2×2)", "note": "3d5/2 of surface Ru bonded to H, O and 9 Ru, and to Ge of the species; its sort is unchecked against measurements", "r²SCAN": 0.02, "RPBE": 0.0, "PBEsol": -0.01}], "agreement": {"margin": 0.1, "all methods": {"on_each_member's_sign": {"agree": 1, "disagree": 0, "too_close_to_tell": 1}, "on_each_pair's_order": {"agree": 1, "disagree": 0}}, "RPBE against r²SCAN": {"on_each_member's_sign": {"agree": 1, "disagree": 0, "too_close_to_tell": 1}, "on_each_pair's_order": {"agree": 1, "disagree": 0}, "mean_difference": -0.01, "mean_absolute_difference_as_percent_of_the_mean_size": 5.7, "mean_absolute_difference_in_changes_between_members_as_percent_of_their_mean_size": 5.7}, "PBEsol against r²SCAN": {"on_each_member's_sign": {"agree": 1, "disagree": 0, "too_close_to_tell": 1}, "on_each_pair's_order": {"agree": 1, "disagree": 0}, "mean_difference": -0.015, "mean_absolute_difference_as_percent_of_the_mean_size": 8.6, "mean_absolute_difference_in_changes_between_members_as_percent_of_their_mean_size": 8.6}}}]}